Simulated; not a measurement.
{"formula": "RbLi2Ga2(BO3)3", "space_group": "P2/c", "property": "phonon spectrum", "method": {"name": "harmonic phonons by finite displacements in r²SCAN", "program": "The DFT code for the forces and phonopy 4.13 for the interpolation, with our own scripts for the force constants and sums", "known_error": "In our tests of r²SCAN on insulators without moments, the highest optical frequency at Γ, without any longitudinal shift, was typically 1.3% from the measured one (91 crystals) and the entropy at 298 K 1.2% (62), with nine in ten within about 6 and 4%, but one soft polar mode was 30% too low."}, "notes": ["The force constants are from frozen waves at 8 distinct wavevectors, on a superlattice that is at least 9 Å across.", "The LO–TO splitting is from Born charges and ε∞ found by perturbation theory with r²SCAN.", "The optical frequencies at Γ are without the shift of the longitudinal modes.", "On a superlattice under 10 Å across the displacements may be off by 5% or more, since it has few of the long waves on which they rest.", "The sums over the modes are given whether or not the crystal survives to each temperature, and leave out anharmonicity and thermal expansion.", "An instability between the calculated wavevectors could be missed, as could a weak one to a uniform strain.", "The Debye temperature is that of a Debye spectrum with the same mean frequency, and can lie far from the usual one, which rests on the sound waves.", "The dispersion's lines are in the reciprocal axes of the conventional cell, and run from Γ up to the wave that doubles the primitive cell. A point with * is interpolated, which is least sure for the lowest branches, and can make a real mode imaginary. At ζ = 0 the longitudinal modes have their shift for that direction. On a superlattice under 10 Å across, a low mode with * can be off by half or more, as one was in our test of HfVGe. Only the lowest and the highest modes are listed, and … stands for the rest.", "Wavevectors q are in the reciprocal axes of the conventional cell.", "The remaining notes are on the crystal's structure and ground state.", "The gap in r²SCAN is typically 20 to 30% too narrow, by our tests."], "structure": {"cell": {"a": 6.277, "b": 4.957, "c": 12.746, "beta": 91.27}, "sites": [["Rb", "2e", 0, 0.2066, 0.25], ["Li", "4g", 0.4962, 0.1713, 0.3656], ["Ga", "4g", 0.2348, 0.3166, 0.5643], ["B", "2f", 0.5, 0.6658, 0.25], ["B", "4g", 0.195, 0.184, 0.9587], ["O", "2f", 0.5, 0.3971, 0.25], ["O", "4g", 0.0447, 0.3007, 0.8938], ["O", "4g", 0.242, 0.0883, 0.4495], ["O", "4g", 0.3022, 0.331, 0.0349], ["O", "4g", 0.4007, 0.179, 0.6712]], "relaxed_in": "r²SCAN", "starting_structure": "a measured one from the Crystallography Open Database"}, "values": {"has_imaginary_modes": false, "highest_frequency_cm-1": 1450, "optical_frequencies_at_gamma_cm-1": [53, 57, 63, 64, 72, 72, 88, 93, 95, 97, 103, 114, 117, 126, 136, 137, 149, 150, 156, 164, 171, 178, 185, 187, 191, 195, 212, 219, 235, 241, 246, 257, 259, 264, 267, 279, 286, 372, 374, 381, 383, 413, 413, 414, 415, 436, 440, 443, 444, 453, 457, 478, 479, 506, 507, 524, 532, 540, 542, 567, 567, 581, 592, 636, 638, 643, 644, 651, 655, 693, 694, 703, 704, 706, 714, 732, 735, 753, 759, 763, 763, 961, 964, 966, 966, 974, 979, 1173, 1224, 1226, 1226, 1232, 1235, 1287, 1287, 1332, 1360, 1401, 1404], "highest_longitudinal_frequency_at_gamma_cm-1": 1448, "frequencies_at_zone_boundary_cm-1": {"q = (0, 0, 1/2)": [34, 34, 40, 40, 60, 60, 70, 70, 71, 71, 96, 96, 108, 108, 110, 110, 124, 124, 145, 145, 157, 157, 164, 164, 181, 181, 190, 190, 209, 209, 227, 227, 239, 239, 261, 261, 274, 274, 281, 281, 373, 373, 382, 382, 410, 410, 419, 419, 440, 440, 444, 444, 458, 458, 477, 477, 511, 511, 530, 530, 546, 546, 566, 566, 594, 594, 637, 637, 643, 643, 655, 655, 694, 694, 704, 704, 715, 715, 734, 734, 761, 761, 763, 763, 963, 963, 966, 966, 977, 977, 1221, 1221, 1226, 1226, 1243, 1243, 1287, 1287, 1359, 1359, 1403, 1403], "q = (1/2, 0, 0)": [47, 52, 60, 62, 65, 66, 67, 76, 81, 81, 86, 89, 90, 99, 101, 124, 130, 145, 146, 148, 156, 157, 158, 174, 189, 194, 197, 206, 214, 214, 218, 222, 222, 235, 236, 266, 266, 267, 288, 300, 372, 375, 389, 390, 408, 412, 413, 423, 431, 440, 441, 444, 465, 468, 488, 489, 513, 525, 526, 527, 531, 536, 561, 564, 582, 594, 639, 639, 642, 644, 651, 651, 696, 699, 702, 703, 708, 723, 734, 739, 755, 761, 763, 770, 964, 964, 967, 968, 973, 978, 1170, 1198, 1228, 1230, 1231, 1232, 1269, 1285, 1374, 1395, 1403, 1405], "q = (1/2, 1/2, 0)": [54, 60, 62, 67, 68, 75, 86, 86, 87, 99, 104, 112, 114, 124, 125, 131, 132, 137, 151, 158, 167, 179, 179, 184, 184, 188, 204, 209, 211, 211, 230, 232, 237, 242, 247, 257, 263, 280, 293, 300, 365, 370, 377, 380, 397, 409, 410, 420, 427, 442, 446, 452, 454, 456, 477, 488, 512, 517, 528, 537, 540, 545, 557, 558, 581, 582, 629, 630, 632, 634, 643, 647, 696, 697, 701, 703, 707, 710, 738, 739, 744, 750, 762, 766, 968, 968, 970, 972, 980, 980, 1173, 1175, 1252, 1253, 1254, 1257, 1316, 1339, 1346, 1347, 1430, 1444], "q = (1/2, 0, 1/2)": [54, 54, 58, 58, 64, 64, 74, 74, 77, 77, 94, 94, 97, 97, 102, 102, 135, 135, 148, 148, 157, 157, 167, 167, 194, 194, 209, 209, 212, 212, 219, 219, 225, 225, 247, 247, 271, 271, 295, 295, 373, 373, 389, 389, 406, 406, 423, 423, 432, 432, 455, 455, 457, 457, 489, 489, 521, 521, 525, 525, 535, 535, 563, 563, 587, 587, 639, 639, 643, 643, 651, 651, 698, 698, 703, 703, 712, 712, 738, 738, 759, 759, 768, 768, 964, 964, 968, 968, 976, 976, 1182, 1182, 1229, 1229, 1232, 1232, 1274, 1274, 1387, 1387, 1404, 1404], "q = (0, 1/2, 0)": [55, 57, 66, 68, 72, 78, 82, 87, 90, 101, 103, 108, 122, 124, 145, 145, 148, 151, 160, 164, 167, 170, 179, 187, 188, 192, 193, 194, 208, 211, 224, 230, 237, 249, 251, 253, 255, 255, 292, 295, 367, 372, 372, 375, 402, 407, 407, 416, 427, 427, 437, 450, 456, 464, 474, 482, 512, 514, 525, 542, 543, 556, 557, 558, 581, 583, 625, 627, 630, 636, 643, 648, 694, 694, 705, 706, 709, 713, 740, 741, 750, 752, 757, 761, 966, 968, 968, 970, 979, 981, 1175, 1179, 1250, 1255, 1281, 1283, 1313, 1321, 1337, 1352, 1437, 1450], "q = (0, 1/2, 1/2)": [56, 56, 64, 64, 81, 81, 83, 83, 93, 93, 107, 107, 122, 122, 143, 143, 155, 155, 159, 159, 171, 171, 177, 177, 191, 191, 194, 194, 212, 212, 230, 230, 236, 236, 255, 255, 256, 256, 293, 293, 369, 369, 374, 374, 404, 404, 412, 412, 427, 427, 442, 442, 461, 461, 477, 477, 513, 513, 534, 534, 549, 549, 558, 558, 582, 582, 628, 628, 631, 631, 646, 646, 694, 694, 706, 706, 711, 711, 740, 740, 750, 750, 759, 759, 966, 966, 970, 970, 980, 980, 1177, 1177, 1252, 1252, 1282, 1282, 1316, 1316, 1345, 1345, 1444, 1444], "q = (1/2, 1/2, 1/2)": [58, 58, 61, 61, 73, 73, 85, 85, 90, 90, 117, 117, 118, 118, 121, 121, 137, 137, 154, 154, 175, 175, 180, 180, 185, 185, 203, 203, 216, 216, 230, 230, 238, 238, 252, 252, 271, 271, 297, 297, 367, 367, 380, 380, 402, 402, 413, 413, 438, 438, 447, 447, 456, 456, 484, 484, 515, 515, 532, 532, 542, 542, 558, 558, 582, 582, 628, 628, 634, 634, 645, 645, 696, 696, 702, 702, 708, 708, 738, 738, 747, 747, 764, 764, 968, 968, 971, 971, 980, 980, 1174, 1174, 1253, 1253, 1255, 1255, 1327, 1327, 1346, 1346, 1438, 1438]}, "dispersion_cm-1": {"(ζ, 0, 0)": {"ζ = 0": [0, 0, 0, 53, 57, 64, 70, 72, 76, 88, 93, 95, 97, 103, 114, 117, 127, "…", 1287, 1360, 1375, 1401, 1404], "ζ = 1/4*": [33, 33, 58, 61, 62, 64, 70, 73, 77, 79, 84, 90, 96, 105, 108, "…", 1286, 1374, 1383, 1403, 1404], "ζ = 1/2": [47, 52, 60, 62, 65, 66, 67, 76, 81, 81, 86, 89, 90, 99, 101, "…", 1285, 1374, 1395, 1403, 1405]}, "(0, ζ, 0)": {"ζ = 0": [0, 0, 0, 53, 57, 63, 64, 72, 79, 88, 93, 95, 97, 103, 114, 117, 126, "…", 1321, 1332, 1362, 1401, 1448], "ζ = 1/4*": [38, 52, 56, 60, 65, 70, 75, 82, 92, 98, 103, 110, 116, 118, 125, "…", 1325, 1330, 1348, 1425, 1449], "ζ = 1/2": [55, 57, 66, 68, 72, 78, 82, 87, 90, 101, 103, 108, 122, 124, 145, 145, "…", 1321, 1337, 1352, 1437, 1450]}, "(0, 0, ζ)": {"ζ = 0": [0, 0, 0, 53, 57, 64, 64, 72, 72, 88, 93, 97, 103, 106, 114, 117, 126, "…", 1287, 1358, 1360, 1401, 1404], "ζ = 1/4*": [18, 21, 37, 48, 57, 57, 63, 70, 72, 89, 93, 98, 103, 107, 113, 115, "…", 1288, 1358, 1359, 1402, 1404], "ζ = 1/2": [34, 34, 40, 40, 60, 60, 70, 70, 71, 71, 96, 96, 108, 108, 110, 110, 124, 124, 145, 145, 157, 157, 164, 164, 181, 181, 190, 190, 209, 209, "…", 1226, 1226, 1243, 1243, 1287, 1287, 1359, 1359, 1403, 1403]}}, "density_of_states": {"bin_width_cm-1": 100, "percent_of_modes": [11, 16, 13, 4, 12, 10, 8, 10, 0, 6, 0, 2, 5, 3, 2]}, "mean_frequency_cm-1": 515, "mean_frequency_by_element_cm-1": {"Rb": 74, "Li": 461, "Ga": 247, "B": 900, "O": 507}, "debye_temperature_of_the_mean_frequency_K": 988, "widest_gap_cm-1": 188, "branch_groups": [{"branches": 40, "range_cm-1": [0, 300], "kinetic_energy_percent": {"O": 54, "Ga": 22, "Rb": 15}}, {"branches": 16, "range_cm-1": [363, 490], "kinetic_energy_percent": {"O": 41, "Li": 41, "Ga": 10}}, {"branches": 10, "range_cm-1": [506, 606], "kinetic_energy_percent": {"O": 49, "Li": 35}}, {"branches": 6, "range_cm-1": [625, 656], "kinetic_energy_percent": {"O": 78, "B": 12}}, {"branches": 12, "range_cm-1": [693, 775], "kinetic_energy_percent": {"O": 59, "B": 37}}, {"branches": 6, "range_cm-1": [961, 981], "kinetic_energy_percent": {"O": 97}}, {"branches": 12, "range_cm-1": [1169, 1450], "kinetic_energy_percent": {"B": 72, "O": 28}}], "zero_point_energy_meV_per_atom": 95.8, "vibrational_free_energy_meV_per_atom": {"50 K": 96, "100 K": 94, "200 K": 85, "298 K": 71, "600 K": -5, "1000 K": -155}, "vibrational_entropy_J_per_K_mol_atoms": {"50 K": 1.7, "100 K": 5.0, "200 K": 11.5, "298 K": 17.1, "600 K": 30.2, "1000 K": 41.6}, "isochoric_heat_capacity_J_per_K_mol_atoms": {"50 K": 3.2, "100 K": 6.8, "200 K": 12.2, "298 K": 15.8, "600 K": 21.2, "1000 K": 23.4}, "isochoric_specific_heat_at_298_K_J_per_g_K": 0.648, "mean_on_site_force_constant_N_per_m": {"Rb": 32, "Li": 93, "Ga": 389, "B": 627, "O": 352}, "rms_displacement_along_one_axis_at_298_K_Å": {"Rb": 0.139, "Li": 0.111, "Ga": 0.089, "B": 0.091, "O": 0.11}, "rms_displacement_along_one_axis_at_0_K_Å": {"Rb": 0.054, "Li": 0.078, "Ga": 0.041, "B": 0.055, "O": 0.062}, "rms_displacement_by_axis_at_298_K_Å": {"Rb": {"a": 0.155, "b": 0.141, "c": 0.119}, "Li": {"a": 0.119, "b": 0.1, "c": 0.112}, "Ga": {"a": 0.101, "b": 0.073, "c": 0.093}, "B": {"a": 0.101, "b": 0.079, "c": 0.09}, "O": {"a": 0.13, "b": 0.091, "c": 0.108}}}, "ground_state": {"method": "r²SCAN", "program": "dft", "energy_above_hull_meV_per_atom": 4, "magnetic_order": "none"}, "notes_on_the_results": {"notes": ["The zone's boundary is listed only where a wave doubles the cell. The softest mode there has 34% of its kinetic energy on Ga, 33% on O and 24% on Rb, and moves the atoms mostly along a."]}, "run_times": {"this_property": ["r²SCAN single point (34 atoms, 32 k-points): 34 s on 4 vCPUs (AMD EPYC).", "r²SCAN single point, 239 runs: from 7 s (34 atoms, 32 k-points) to 28 s (68 atoms, 16 k-points) on 16 vCPUs, summing to 66 min.", "r²SCAN DFPT permittivity and Born charges with their ground state (34 atoms, 24 k-points, further k-points of its own for the field's response): 31 s on 16 vCPUs (AMD EPYC).", "phonopy, phonon spectrum and thermal properties from given force constants (34 atoms): 14 s on 4 vCPUs (AMD EPYC).", "phonopy, phonon density of states from given force constants (34 atoms): 6 s on 4 vCPUs (AMD EPYC).", "phonopy, phonon dispersion from given force constants (34 atoms): 2 s on 4 vCPUs (AMD EPYC).", "Together these used 18 vCPU-hours."]}}